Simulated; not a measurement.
{"material": "amorphous Si₅₃Mg₄₇ oxide", "nominal_atomic_percent": {"Mg": 18.58, "O": 60.47, "Si": 20.95}, "how_its_cells_were_made": "The learned potential PET-MAD-S 1.6 cooled 6 melts of about 100 atoms (starting temperature 3400 to 4000 K) at 75 to 88 K/ps, with its pressure corrected to DFT's, to 45% of their starting temperature, and then to 300 K in a few ps. VASP, in r²SCAN+rVV10 without spin, then relaxed each glass's atoms and volume at 0 K. Springs kept the hot anions from pairing. So fast a quench leaves more disorder than a real glass has, and the composition may really crystallise or unmix.", "cells": 6, "density": {"method": "The volume that VASP's r²SCAN+rVV10 gave after the learned potential's quench.", "known_error": "It was 4% from the measured density (root mean square) in 45 oxide glasses and dense films.", "g_per_cm3": 2.71}, "thermal_conductivity": {"method": "Calculated by the harmonic theory of Allen and Feldman, in r²SCAN+rVV10 without spin, by our plane-wave PAW DFT code. That relaxed each cell's atoms again at its volume, to 0.003 eV/Å, and found its force constants by perturbation theory, at 500 eV and Γ. They were interpolated to 4×4×4 wavevectors, with the long-ranged forces of the Born charges. A mode's diffusivity sums its couplings to the others by the heat flux, and we gave that sum's delta function a Gaussian's standard deviation of 1.4 meV, which is four spacings of the lower half of the modes. The modes have Bose–Einstein statistics, and the structure is frozen at every temperature. Anharmonicity, the long free paths of sound waves, any electrons' heat and a film's interfaces are left out.", "known_error": "It usually reads low, and it failed its check on films. For about 55 bulk oxide glasses at room temperature, it gave a median 0.8 of the measured value, and 0.65 to 1.1 for eight in ten. About a quarter of those were measured as diffusivities, which we multiplied by our own heat capacities. For 19 oxide and nitride films the median was 0.8 too, but that range was 0.5 to 1.6, and it predicted the changes between one laboratory's films no better than assuming none. In–Zn and In–Ga–Zn oxides read 0.45 to 0.75, and no oxide of Hf or Zr could be checked. Other temperatures are nearly unchecked, and the cold values can be much lower still, as Si₃N₄'s was at 100 K.", "numerical_tests": "In tests on three to fourteen oxide cells each, other k-points, a higher cutoff or HSE06 moved the value at 300 K by under 2%. Twice the atoms moved Al₂O₃'s by 2%, and SiO₂'s by −1 ± 8%. VASP's force constants, with our own sum, agreed within 3% in two cells.", "at_300_k_w_per_m_k": 1.07, "its_standard_error_over_the_cells": 0.02, "by_cell_at_300_k_w_per_m_k": {"1": 1.03, "2": 1.01, "3": 1.07, "4": 1.15, "5": 1.09, "6": 1.09}, "thermal_diffusivity_at_300_k_mm2_per_s": 0.494, "by_temperature_w_per_m_k": {"100 K": 0.503, "150 K": 0.73, "200 K": 0.886, "250 K": 0.995, "300 K": 1.07, "400 K": 1.17, "500 K": 1.23, "600 K": 1.27}}, "minimum_thermal_conductivity": {"method": "Cahill and Pohl's formula, for comparison, with the speeds of sound from Voigt's averages of VASP's r²SCAN+rVV10 elastic constants. For those a learned potential proposed how the ions follow a strain.", "known_error": "For about 75 oxides and nitrides, the value at 300 K was a median 1.0 times the measured one, and 0.7 to 1.6 for eight in ten. Such cells' Young's moduli average about a fifth under the measured ones, so the speeds are probably a tenth low.", "longitudinal_and_transverse_speeds_km_per_s": [6.62, 3.68], "at_300_k_w_per_m_k": 1.2, "at_high_temperature_w_per_m_k": 1.5}, "thermodynamics": {"method": "Our harmonic sums over the same r²SCAN+rVV10 modes of our DFT code, at constant volume.", "known_error": "They weren't checked against measurements. They leave out anharmonicity, expansion, the glass transition and the configurational entropy.", "heat_capacity_j_per_g_k": {"100 K": 0.277, "150 K": 0.452, "200 K": 0.595, "250 K": 0.71, "300 K": 0.802, "400 K": 0.934, "500 K": 1.02, "600 K": 1.08}, "vibrational_entropy_at_300_k_j_per_k_and_mole_of_atoms": 14.9, "zero_point_energy_mev_per_atom": 92.3}, "vibrations": {"method": "Our sums over the same harmonic r²SCAN+rVV10 modes and Allen–Feldman diffusivities of our DFT code, with the cells pooled. A participation ratio is 1 where all atoms share a mode's energy equally.", "known_error": "They weren't checked against measurements. In four cells of various glasses, VASP's wavenumbers agreed within about 5 cm⁻¹ (root mean square). So small a cell describes the lowest band poorly, and overstates a localised mode's participation ratio.", "columns": ["per cent of the modes", "their mean diffusivity in mm²/s", "per cent of the conductivity at 300 K", "their mean participation ratio at Γ", "per cent of the infrared intensity at Γ, by the Born charges of every cell"], "by_wavenumber_per_cm": {"0 to 100": [4.5, 0.991, 13.7, 0.42, 0.4], "100 to 200": [13.2, 0.681, 27.0, 0.49, 2.1], "200 to 300": [14.7, 0.556, 22.9, 0.44, 4.3], "300 to 400": [14.3, 0.463, 16.6, 0.46, 8.1], "400 to 500": [12.8, 0.367, 10.2, 0.47, 11.3], "500 to 600": [10.1, 0.292, 5.4, 0.39, 10.0], "600 to 700": [5.6, 0.186, 1.6, 0.26, 5.0], "700 to 800": [4.0, 0.125, 0.6, 0.18, 4.2], "800 to 900": [3.5, 0.072, 0.2, 0.09, 9.4], "900 to 1000": [6.9, 0.149, 0.7, 0.17, 19.8], "1000 to 1100": [6.5, 0.214, 0.7, 0.17, 16.8], "1100 to 1200": [3.3, 0.216, 0.3, 0.1, 7.5], "1200 to 1300": [0.5, 0.109, 0.0, 0.02, 1.1]}}, "dielectric_response": {"method": "Perturbation theory in r²SCAN+rVV10 by our DFT code, on a shifted 2×2×2 mesh, with the ions' part from the harmonic modes at Γ. One soft mode can dominate that part in a cell, so these are medians over every cell.", "known_error": "These weren't themselves checked against measurements. In 356 oxide cells both constants were a median 2% above those of a method in VASP, whose static constant erred by about 25% against measured oxides. That one was 1.6 to 1.8 times too high for five of nine films with much La or Zr, and only 0.4 to 0.6 of the four highest measured constants, those of Nb₂O₅, SrTa₂O₆, LaLuO₃ and a bismuth borate.", "electronic_dielectric_constant": 2.53, "static_dielectric_constant": 6.81, "mean_born_charges_e": {"Mg": 2.03, "O": -1.69, "Si": 3.06}}, "run_times": ["r²SCAN+rVV10 relaxation, perturbation theory with a field and Allen–Feldman sums in our DFT code, 6 runs (99 to 101 atoms): 369 to 525 s each on 16 vCPUs (AMD EPYC)."]}